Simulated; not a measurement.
{"formula": "KYbSe2", "space_group": "R-3m", "property": "plasma frequency and Fermi velocity", "method": {"name": "r²SCAN+rVV10", "program": "The DFT code and BoltzTraP2 26.3.1", "known_error": "In our tests on 28 metals, its plasma frequencies missed the measured ones by 13% in the median and were mostly too high, most of all in the magnets Fe and FeSn, at 1.7 and 2.6 times the measured."}, "notes": ["BoltzTraP2 interpolated the bands from 761 irreducible k-points. The sums over the Fermi surface are at 300 K, without spin–orbit coupling, averaged over magnetic domains. The plasma frequency is Drude's, unscreened. All electrons are taken to have one mean free path λ, which isn't calculated. Correlations that make electrons heavier are left out.", "These are the figures of the magnetic order that is given, and can change much with that order.", "The remaining notes are on the crystal's structure and ground state.", "r²SCAN binds trivalent Yb too weakly, by about 0.6 eV for each Yb atom beyond its usual error, and divalent YbCl₂ by 0.4, in our tests against measurement. It also puts Yb's filled 4f levels too high, which narrows the gap of a compound of divalent Yb or closes it.", "r²SCAN+rVV10 can give a metal moments that are too large, or that the real one lacks, and can choose the wrong order."], "caution": "The crystal's structure or ground state is in some doubt; see the notes after the results.", "structure": {"cell": {"a": 4.158, "c": 22.481}, "sites": [["K", "3a", 0, 0, 0], ["Yb", "3b", 0, 0, 0.5], ["Se", "6c", 0, 0, 0.2346]], "relaxed_in": "r²SCAN+rVV10", "starting_structure": "a measured one from the Crystallography Open Database"}, "values": {"plasma_frequency_eV": 1.33, "rms_fermi_velocity_1e5_m_per_s": 1.42, "resistivity_times_mean_free_path_1e-16_ohm_m2": 59.5, "lowest_plasma_frequency_eV": 0.3, "highest_plasma_frequency_eV": 1.62, "resistivity_times_mean_free_path_along_best_axis_1e-16_ohm_m2": 40.7, "resistivity_times_mean_free_path_along_worst_axis_1e-16_ohm_m2": 740}, "ground_state": {"method": "r²SCAN+rVV10", "program": "dft", "energy_above_hull_meV_per_atom": 0, "magnetic_order": "antiferromagnetic"}, "notes_on_the_results": {"notes": ["The plasma frequency is 1.62 eV in the ab plane and 0.30 along c, with a root mean square of 1.33.", "The resistivity times λ is 40.7 × 10⁻¹⁶ Ω m² in the ab plane and 740 along c, with a harmonic mean of 59.5.", "The remaining notes are on the crystal's structure and ground state.", "With an open 4f shell on Yb, the crystal may really have a gap: in our tests r²SCAN left none in NaYbS₂, to which HSE06 gave 2.2 eV."]}, "run_times": {"this_property": ["r²SCAN+rVV10 single point with band energies, 6 runs (8 atoms, 1,024 k-points, spin-polarised): from 2.0 min (bands at 104 k-points) to 3.0 min (bands at 320 k-points) on 16 vCPUs (AMD EPYC), summing to 15 min.", "BoltzTraP2, band interpolation and Boltzmann transport, 3 runs (8 atoms, 8 bands): from 5 s (104 irreducible k-points) to 5 s (761 irreducible k-points) on 4 vCPUs (AMD EPYC), summing to 15 s.", "Together these used 4.0 vCPU-hours."]}}